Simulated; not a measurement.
{"formula": "NaNd(SeO4)2", "space_group": "I-4m2", "property": "relaxed structure and formation energy", "method": {"name": "r²SCAN", "program": "our DFT code", "known_error": "On compounds of trivalent lanthanides with 4f in the core in our tests, it missed measured volumes by 1.5% and five formation enthalpies by 0.1 eV per atom on average. Its competing phases and elements may have used any of our builds. Put on one zero, their energies agreed within 0.13 meV per atom in nine of ten, but about one magnetic run in fifty ended in another state."}, "notes": ["A learned potential took the relaxation's first steps, and DFT finished it. No distortion of lower symmetry was looked for, except any that an order of spins or orbitals brings, so the crystal may be unstable against one.", "The hull is built from a list of measured and predicted phases of these elements, in the same method. Most of those were relaxed by a learned potential and then loosely by DFT, which in a few left the potential's cell as it was.", "A label such as Se1 counts that element's sites, in the structure's order.", "The formation energy is relative to bcc Na, double hcp Nd, trigonal Se and O₂ molecules.", "Nd is calculated as trivalent, with its 4f electrons held in the core, so their moment and levels are left out. Its PAW file is pslibrary's, regenerated with an added f projector that was set by agreement with VASP.", "Holding 4f in the core leaves false steps in formation energy from one lanthanide to the next. In our tests against measurement, and relative to La₂O₃, the sesquioxides in plain r²SCAN are bound too weakly by 0.4 eV for each Pr, 0.25 for Nd and 0.1 for Sm, and too strongly by up to 0.1 for Tb to Er and 0.2 for Tm. Gd's and Lu's, with 4f in the valence, are 0.15 and 0.2 too weak on that scale. The steps are smaller in alloys. The energy above the hull mostly cancels these steps. A frozen 4f shell overstates the lanthanides' contraction. In our r²SCAN tests against measured cells, insulators' volumes were typically 2% too large with Pr or Nd and 1 to 2% too small with Dy to Tm, against 0.5% too large with Y, La or Lu.", "The gap in r²SCAN is usually too narrow, but the 4f levels that are left out, above all Pr's and Tb's, can really lie inside a wide gap, and make the real one narrower still."], "caution": "Some of these results are doubtful; see the notes after them.", "values": {"formation_energy_eV_per_atom": -1.665, "energy_above_hull_meV_per_atom": 0, "band_gap_eV": 4.47, "gap_is_direct": true, "least_direct_gap_eV": 4.47, "density_g_per_cm3": 4.46, "volume_Å3_per_atom": 14.07, "magnetic_order_without_4f_moments": "none", "dimensions_of_bonding": 3, "is_polar": false, "nearest_neighbours_Å": {"Se–O": 1.64, "Nd–O": 2.41, "Na–O": 2.42}, "neighbours": {"Na": "8 O (4 at 2.42 and 4 at 2.56 Å) [distorted NaO₈ triangular dodecahedron]", "Nd": "8 O (4 at 2.41 and 4 at 2.51 Å) [distorted NdO₈ triangular dodecahedron]", "Se1": "4 O at 1.64 Å [SeO₄ tetrahedron, angles 105 to 112°]", "Se2": "4 O at 1.65 Å [SeO₄ tetrahedron, angles 102 to 113°]", "O1": "1 Se at 1.64 Å, 1 Nd at 2.41 Å and 1 Na at 2.56 Å", "O2": "1 Se at 1.65 Å, 1 Na at 2.42 Å and 1 Nd at 2.51 Å"}, "shortest_distances_of_other_pairs_Å": {"Na–Nd": 3.97}, "lowest_mixture_of_other_formulas": [{"formula": "Nd2(SeO4)3", "space_group": "R-3c", "share_of_atoms": 0.708, "formation_energy_eV_per_atom": -1.676, "structure_is_by_analogy": true}, {"formula": "Na2SeO4", "space_group": "Fddd", "share_of_atoms": 0.292, "formation_energy_eV_per_atom": -1.49, "structure_is_from": "the Materials Project"}], "energy_above_that_mixture_meV_per_atom": -43}, "structure": {"cell": {"a": 7.269, "c": 6.393}, "sites": [["Na", "2a", 0, 0, 0], ["Nd", "2c", 0, 0.5, 0.25], ["Se", "2b", 0, 0, 0.5], ["Se", "2d", 0, 0.5, 0.75], ["O", "8i", 0.1791, 0, 0.6559], ["O", "8i", 0.3235, 0, 0.0882]], "relaxed_in": "r²SCAN", "before_relaxation": {"source": "a calculated one from the Alexandria database", "space_group": "I-4m2", "cell": {"a": 7.383, "c": 6.453}, "sites": [["Na", "2a", 0, 0, 0], ["Nd", "2c", 0, 0.5, 0.25], ["Se", "2b", 0, 0, 0.5], ["Se", "2d", 0, 0.5, 0.75], ["O", "8i", 0.1794, 0, 0.6576], ["O", "8i", 0.3242, 0, 0.0855]]}}, "notes_on_the_results": {"notes": ["Through its 8 O, Na shares edges with 4 Nd and 2 Se, and corners with 4 Se. Through its 8 O, Nd shares edges with 4 Na and 2 Se, and corners with 4 Se. Through its 4 O, Se1 shares edges with 2 Na, and corners with 4 Nd. Through its 4 O, Se2 shares edges with 2 Nd, and corners with 4 Na.", "Another structure of this formula, one built by analogy with a form of NaPrSe₂O₈, in space group P-1, lies 1 meV per atom below the crystal, which counts as a tie, and has nearly the same volume.", "No moments survive from a start with parallel spins.", "The band gap is direct, at Γ."]}, "run_times": {"relaxation_and_ground_state": ["The learned potential PET-OMat, first guess at the structure, which DFT may not use (12 atoms): 11 s on 4 vCPUs (AMD EPYC).", "Our DFT code, r²SCAN single point, 2 runs (12 atoms): 16 s (4×4×4 k-mesh, spin-polarised) and 16 s (6×6×6 k-mesh) on 4 vCPUs (Intel Xeon).", "Our DFT code, r²SCAN relaxation (12 atoms, 4×4×4 k-mesh, 6 steps): 17 s on 4 vCPUs (Intel Xeon).", "Our DFT code, r²SCAN single point with band energies, 3 runs (12 atoms, 4×4×4 k-mesh): from 9 s (bands at 10 k-points) to 19 s (bands at 60 k-points) on 4 vCPUs (Intel Xeon), summing to 42 s.", "Together these used 6.8 vCPU-minutes."]}}